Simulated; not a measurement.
{"material": "amorphous Zr₂Al₂O₇", "defect": "Si in place of Al", "method": "These results are calculated by density functional theory, in the hybrid HSE06 unless a key names another functional. The film is modelled by 6 periodic cells, with no surface, which were chosen from 8 for a low energy and a wide gap. First the learned potential PET-MAD-S 1.6 quenched them from the melt at about 60 K/ps, with springs to keep hot anions from pairing. r²SCAN then aged each by keeping whichever of over 100 local disturbances lowered it, and r²SCAN+rVV10 relaxed it to zero stress. Plain r²SCAN then relaxed its atoms once more. Each site is a random Al atom of a cell. The film only relaxes about the defect, and isn't melted or annealed with it, so an impurity that was there during growth may be bonded otherwise. Our plane-wave PAW DFT code relaxed each charge at fixed volume and spin, first in r²SCAN (500 eV) from distorted starts and from the neighbouring charges' structures, and then in HSE06 (450 eV) from the best of those, at Γ. Spin–orbit coupling and zero-point motion are left out. Charged cells have Kumagai and Oba's correction, and vertical levels that of Gake et al., both in our own code, with the film's dielectric constants from perturbation theory in r²SCAN, at Γ in one to three of its cells.", "known_error": "In our tests, mostly on vacancies, H and main-group guests in oxides and nitrides, a site's thermodynamic level in HSE06 moved by 0.05 eV in VASP at the same structures (root mean square), by 0.2 in a cell four times as large, and by 0.2 with 60% more starts, which moved a mean of six sites by 0.1. Most hardly moved, and a few by 1 eV or more. Those starts moved HSE06's vertical levels by 0.4 eV, and formation energies in both HSE06 and r²SCAN by 0.2, apart from two sites in Si₃N₄. Where we compared them, HSE06's gaps of such cells lay from about 1.5 eV under measured ones (SiO₂ and AlN) to about 1 over (Nb₂O₅), so whether a level near an edge is in a real film's gap isn't settled.", "check_against_measurements": "In HSE06, eleven vertical levels in amorphous oxides were 0.9 eV from measured absorption, photoemission and detrapping energies (root mean square), which misses our bar of 0.6, though an absorption also has the attraction that these leave out. The error in a change was 1.2 eV, against 2.1 for predicting none. HSE06's thermodynamic levels in two silicate glasses failed against redox potentials in melts: under 80% of pairs were in order, and changes were worse than predicting none. A melt compensates each charge and these cells don't, and the errors follow the defect's charge, by about 1 eV for each unit.", "definitions": "A level is the Fermi level at which two relaxed charges are equal in energy, whatever barrier lies between them. A vertical level keeps the atoms of its first charge, and has no attraction between electron and hole. Each method's edges are its own highest filled and lowest empty levels of the same cell with nothing added. They can be tail states, and they and the film's own traps can lie on the miscoordinated atoms that a fast quench leaves. U is the level at which a charge gains an electron less that at which it loses one. It is given only at sites where every carrier is on or beside the defect, and the spin on the Si changes in both steps with no bond between anions made or broken, so its mean needn't be the difference of the mean levels. A carrier counts as spread if under about half of it lies in a sphere of 15 atoms' volume. So small a cell can't hold a shallow, hydrogen-like state. A state with no unpaired electron is spin-restricted. Each method has its own state of each charge, which is the lowest that it found, except that one with a spread carrier has to be 0.7 eV lower to count, and one with a carrier trapped elsewhere 0.5 eV. Charges that weren't tried can be lower, as the film itself can trap further carriers. A bond is any contact within 0.45 Å of the covalent radii's sum that no third atom bridges at over 80°. Formation energies have the Fermi level at the method's own valence edge, and exchange atoms with Si and fcc Al. They leave out what the glass itself gained, where undoing the defect shows a gain. If the Si held all the change, its formal valence would be the charge plus 3. An atom's spin or share is that in its Voronoi cell.", "charges_tried": ["+1", "0", "−1"], "site": "6 of 6", "place_angstrom": [6.25, 3.6, 3.49], "bonds_of_the_Al_that_was_there_in_r2scan": "O at 1.70, O at 1.74, O at 1.77, O at 1.80 Å", "the_host_cells_atoms_by_number_of_bonds_in_r2scan": {"Al": {"4": 12, "5": 7, "6": 1}, "O": {"2": 2, "3": 62, "4": 5, "5": 1}, "Zr": {"5": 2, "6": 11, "7": 6, "8": 1}}, "structure_before_relaxing_made_from_the_r2scan_host": {"lattice_angstrom": [[11.048, -0.117, -0.36], [-0.117, 11.041, 0.111], [-0.36, 0.111, 11.042]], "positions_angstrom": {"Al1": [9.02, 8.22, 4.74], "Al2": [2.65, 10.62, 2.35], "Al3": [5.67, 11.03, 6.75], "Al4": [3.94, 6.44, 6.28], "Al5": [9.62, 8.71, 8.34], "Al6": [8.91, 4.61, 0.63], "Al7": [7.13, 10.67, 3.68], "Al8": [0.46, 10.47, 6.82], "Al9": [2.37, 8.99, 0.42], "Al10": [9.7, 0.18, 9.19], "Al11": [9.42, 9.19, 0.56], "Al12": [5.94, 4.72, 7.82], "Al13": [8.61, 5.56, 3.72], "Al14": [2.95, 0.6, 6.79], "Al15": [5.96, 3.73, -0.02], "Al16": [3.17, 3.67, 6.39], "Al17": [4.29, 1.49, 4.34], "Al18": [1.43, 1.29, 10.84], "Al19": [8.94, 4.15, 6.28], "O20": [9.26, 1.82, 7.86], "O21": [4.35, 4.64, -0.03], "O22": [7.74, 8.59, 0.64], "O23": [0.22, 1.42, 3.34], "O24": [2.82, 5.28, 5.41], "O25": [0.23, 1.05, 9.61], "O26": [1.49, 5.88, 9.6], "O27": [1.78, 10.68, 0.77], "O28": [10.72, 8.59, 4.51], "O29": [8.55, 9.6, 3.78], "O30": [1.68, 7.55, 1.0], "O31": [3.62, 2.22, 7.44], "O32": [5.72, 3.59, 1.79], "O33": [7.41, 3.96, 7.15], "O34": [0.45, 3.9, 3.93], "O35": [10.13, 4.37, 7.55], "O36": [9.65, 5.37, 5.15], "O37": [1.59, 2.4, 1.07], "O38": [5.91, 9.32, 3.54], "O39": [2.02, 10.0, 6.14], "O40": [4.87, 10.57, 10.47], "O41": [3.09, 2.7, 4.82], "O42": [5.23, 8.0, 10.44], "O43": [5.68, 3.58, 9.15], "O44": [5.26, 7.21, 1.98], "O45": [4.41, 4.82, 7.06], "O46": [6.75, -0.06, 1.81], "O47": [1.39, 3.78, 6.79], "O48": [5.86, 2.08, 4.12], "O49": [8.96, 2.95, 1.48], "O50": [6.36, 1.15, 7.88], "O51": [6.65, 2.02, -0.24], "O52": [7.15, 5.06, 0.29], "O53": [8.7, 8.13, 6.46], "O54": [7.9, 3.97, 3.88], "O55": [1.0, 6.65, 3.8], "O56": [8.74, 3.92, 9.99], "O57": [5.43, 5.19, 3.74], "O58": [5.74, 6.82, 6.0], "O59": [4.36, 0.34, 5.65], "O60": [9.51, 10.76, 1.37], "O61": [3.49, 7.51, 7.73], "O62": [1.48, 9.86, 3.4], "O63": [1.16, 7.09, 6.46], "O64": [2.97, 2.02, 10.27], "O65": [9.52, 2.61, 5.52], "O66": [2.39, 8.85, 9.79], "O67": [6.97, 10.97, 5.52], "O68": [7.81, 7.06, 4.05], "O69": [10.34, 8.38, 1.8], "O70": [2.74, 4.47, 2.14], "O71": [0.64, 3.54, 9.71], "O72": [1.23, 1.02, 7.15], "O73": [7.97, 8.18, 8.98], "O74": [3.69, 7.66, 4.8], "O75": [0.21, 9.27, 8.04], "O76": [6.46, 6.23, 8.55], "O77": [0.48, 5.0, 0.7], "O78": [8.52, 1.05, 3.35], "O79": [5.72, 9.39, 7.47], "O80": [10.39, -0.08, 5.23], "O81": [10.4, 7.07, 8.55], "O82": [3.71, 9.41, 1.6], "O83": [3.69, 10.89, 8.27], "O84": [8.41, 0.96, 10.11], "O85": [9.07, 6.34, 10.84], "O86": [3.33, 1.05, 2.92], "O87": [9.8, 9.58, 10.03], "O88": [9.45, 5.4, 2.22], "O89": [9.04, 10.43, 7.76], "Zr90": [1.86, 2.72, 3.06], "Zr91": [5.63, 7.43, 3.99], "Zr92": [5.73, 9.27, 1.1], "Zr93": [1.75, 8.39, 4.85], "Zr94": [8.14, 1.14, 1.0], "Zr95": [4.26, 9.05, 9.01], "Zr96": [6.95, 7.81, 7.28], "Zr97": [9.71, 2.69, 3.41], "Zr98": [2.29, 4.18, 0.01], "Zr99": [0.23, 2.64, 8.04], "Zr100": [0.19, 6.7, 1.95], "Zr101": [4.57, 1.44, 9.24], "Zr102": [10.38, 5.26, 9.42], "Zr103": [4.54, 5.3, 1.92], "Zr104": [7.62, 2.53, 8.98], "Zr105": [0.82, 5.32, 5.46], "Zr106": [10.43, 10.3, 3.2], "Zr107": [8.82, 0.69, 6.12], "Zr108": [1.4, 7.54, 8.45], "Zr109": [7.1, 7.05, 10.41], "Si110": [6.25, 3.6, 3.49]}}, "gap_in_hse06_ev": 5.43, "gap_in_r2scan_ev": 4.22, "levels": [{"charges": "+1/0", "above_valence_edge_in_hse06_ev": 4.48, "below_conduction_edge_in_hse06_ev": 0.96, "above_valence_edge_in_r2scan_ev": 3.63, "notes_on_hse06": ["Here a carrier lies mainly on the film's atoms beyond the defect's first neighbours at charge 0, in a trap that the film has anyway or that the defect made."]}, {"charges": "0/−1", "above_valence_edge_in_hse06_ev": 4.73, "below_conduction_edge_in_hse06_ev": 0.71, "above_valence_edge_in_r2scan_ev": 3.82, "notes_on_hse06": ["Here a carrier lies mainly on the film's atoms beyond the defect's first neighbours at charge 0 and −1, in a trap that the film has anyway or that the defect made."]}], "states_in_hse06": [{"charge": "+1", "unpaired_electrons": 0, "lowest_of_the_charges_tried_at_fermi_levels": "below 4.48 eV", "formation_energy_in_r2scan_ev": -2.05, "correction_included_in_hse06_ev": 0.13, "bonds_of_the_added_Si": "O at 1.58, O at 1.61, O at 1.65, O at 1.65 Å", "unpaired_electrons_tried_in_either_method": [0], "starts": {"HSE06": 1, "r²SCAN": 7}, "largest_force_ev_per_angstrom": 0.039, "relaxed_positions_of_atoms_that_moved_over_0.15_angstrom": {"O48": [5.76, 2.37, 4.17], "O54": [7.75, 4.0, 3.7], "O65": [9.37, 2.61, 5.43]}}, {"charge": "0", "unpaired_electrons": 1, "carriers": "some trapped elsewhere in the film", "lowest_of_the_charges_tried_at_fermi_levels": "above 4.48 eV and below 4.73 eV", "formation_energy_in_r2scan_ev": 1.58, "bonds_of_the_added_Si": "O at 1.59, O at 1.62, O at 1.64, O at 1.64 Å", "atoms_with_most_spin": [{"atom": "Zr103", "spin": 0.42, "from_the_added_atom_angstrom": 2.9, "bonds": "O at 2.03, O at 2.03, O at 2.06, O at 2.16, O at 2.18 Å"}, {"atom": "Zr98", "spin": 0.29, "from_the_added_atom_angstrom": 5.1, "bonds": "O at 2.04, O at 2.10, O at 2.10, O at 2.17, O at 2.19, O at 2.28 Å"}], "other_minima": [{"uncorrected_energy_over_this_in_hse06_ev": 1.45, "unpaired_electrons": 1, "carriers": "on or beside the defect"}], "unpaired_electrons_tried_in_either_method": [1], "starts": {"HSE06": 2, "r²SCAN": 13}, "largest_force_ev_per_angstrom": 0.023, "relaxed_positions_of_atoms_that_moved_over_0.15_angstrom": {"O21": [4.37, 4.44, -0.08], "O48": [5.72, 2.45, 4.17], "O54": [7.73, 4.03, 3.71], "O64": [3.01, 1.78, 10.22], "O65": [9.34, 2.6, 5.43], "O70": [2.83, 4.37, 2.25], "O83": [3.86, 10.88, 8.14], "Zr103": [4.5, 5.39, 1.75], "Si110": [6.16, 3.78, 3.41]}}, {"charge": "−1", "unpaired_electrons": 2, "carriers": "some trapped elsewhere in the film", "lowest_of_the_charges_tried_at_fermi_levels": "above 4.73 eV", "formation_energy_in_r2scan_ev": 5.4, "correction_included_in_hse06_ev": 0.08, "bonds_of_the_added_Si": "O at 1.59, O at 1.62, O at 1.64, O at 1.64 Å", "atoms_with_most_spin": [{"atom": "Zr103", "spin": 0.42, "from_the_added_atom_angstrom": 2.8, "bonds": "O at 2.01, O at 2.05, O at 2.07, O at 2.15, O at 2.19 Å"}, {"atom": "Zr91", "spin": 0.37, "from_the_added_atom_angstrom": 3.8, "bonds": "O at 2.02, O at 2.10, O at 2.12, O at 2.14, O at 2.25, O at 2.34 Å"}, {"atom": "Zr98", "spin": 0.29, "from_the_added_atom_angstrom": 5.1, "bonds": "O at 2.05, O at 2.08, O at 2.10, O at 2.18, O at 2.19, O at 2.26 Å"}, {"atom": "Zr96", "spin": 0.27, "from_the_added_atom_angstrom": 5.5, "bonds": "O at 1.99, O at 2.01, O at 2.03, O at 2.07, O at 2.12 Å"}], "other_minima": [{"uncorrected_energy_over_this_in_hse06_ev": 0.53, "unpaired_electrons": 0, "carriers": "on or beside the defect"}], "unpaired_electrons_tried_in_either_method": [0, 2], "starts": {"HSE06": 2, "r²SCAN": 20}, "largest_force_ev_per_angstrom": 0.032, "relaxed_positions_of_atoms_that_moved_over_0.15_angstrom": {"O21": [4.39, 4.49, -0.06], "O30": [1.54, 7.68, 0.98], "O45": [4.29, 4.78, 7.19], "O48": [5.72, 2.42, 4.16], "O54": [7.75, 4.0, 3.71], "O58": [5.68, 6.59, 6.05], "O64": [3.01, 1.8, 10.24], "O65": [9.35, 2.6, 5.42], "O70": [2.87, 4.36, 2.26], "O83": [3.82, 10.86, 8.17], "Zr91": [5.64, 7.46, 4.14], "Zr98": [2.33, 4.27, 0.13], "Zr103": [4.56, 5.43, 1.78], "Si110": [6.17, 3.75, 3.41]}}]}